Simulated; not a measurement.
{"property": "how strain changes a hop's barrier", "host": "wurtzite AlN", "formula": "AlN", "defect": "Ca on a site of Al paired with a vacancy of Al", "symbol": "Ca_Al–v_Al", "method": "Plane-wave PAW DFT, in a supercell of 160 sites with one k-point away from Γ, Gaussian smearing of 0.01 eV and no symmetry, at 0 K and without vibrations, dispersion or spin–orbit coupling. The starts are the lowest form and the highest saddle of the lowest path for long-range travel that a search with elastic bands had found in r²SCAN, without strain and with an older build. That path keeps the vacancy within 4.4 Å of the guest. r²SCAN relaxed the atoms to 0.005 eV/Å without strain, and to 0.01 at each strain of the series. The saddle, to twice those forces, came from a minimum-mode search that tested its curvature and order once but not its ends, and was mostly followed by relaxations across that mode and our own Newton steps along it. HSE06 and PBEsol each moved the atoms again, without strain. Each method has its own lattice and elastic constants, and its cutoff's middle is 570 eV in r²SCAN, 510 eV in HSE06 and 510 eV in PBEsol. Each relaxed cell was searched for lower electronic states. A strained one starts from the unstrained structure and magnetic order, so another form may come lower under strain. Dipoles come from the stress less the perfect supercell's, averaged over the defect's own symmetry. Charged formation energies have Kumagai and Oba's correction, with r²SCAN's static permittivity and its slope in the strain. Their dipoles take the band edge's own slope, in place of the program's estimated offset. A barrier is a plain difference of energies.", "known_error": "This kind missed its check against measurements. The main methods missed five measured migration volumes, all small, by 93% of their mean size on average. Only one was in a host with a gap, germanium, where r²SCAN has the right sign but over twice the size. No saddle's anisotropy was checked. A migration volume can depend on the supercell's size, mostly in oxides and Ge. In r²SCAN a larger supercell changed 13 of 77 migration volumes by over 10% and 0.5 Å³, with a median of 19% among those. Ten of them were among the 32 in oxides, and two among the five in Ge.", "definitions": "Strain and stress are positive in tension. The conventional cell's a lies along x and its b in the plane of x and y, and tensors are listed as xx, yy, zz, yz, xz and xy. The elastic dipole is minus the formation energy's slope in the strain, with the atoms' chemical potentials fixed. The relaxation volume is that energy's slope in the pressure, where 1 Å³ is 6.24 meV/GPa. It's the crystal's change of volume at a fixed number of sites. An atom's listed neighbours are only its nearest, and may leave out bonds that are over about a tenth longer. So these volumes and the series leave out the new site that a vacancy's atom may take elsewhere, which its formation volume and enthalpy would include. A charged defect's values depend on where its electrons go, and have the Fermi level tied to the valence band's top unless they name the conduction band. Where a strain splits either edge, dipoles and slopes take its mean. The barrier is the saddle's energy over the lowest form's, which needn't lie beside it, and leaves out the defect's formation. The migration dipole is the saddle's less the mean over the lowest form's orientations, and a positive migration volume means that pressure raises the barrier. Under biaxial strain the crystal is a film on the named plane with a free face, and under uniaxial stress a bar along the named direction with free sides, both by linear elasticity. Slopes are for the printed orientation under each equivalent plane or direction. The series takes at each sign the one that lowers the energy most, as if the defect could turn, and does so for the form and the saddle separately, so it gives the easiest copy of this hop, which needn't be enough for long-range travel. The barrier's slopes hold only while a strain splits the lowest form's orientations by less than kT.", "notes": ["The guest and the vacancy have formal charges of one sign, so the pair may not stay together.", "At the charge -4: In the search this pair lay above its separated parts at every Fermi level, so it isn't bound, and would last only while they can't move.", "This charge needn't be the stable one at a given Fermi level.", "Without strain, one such path runs only within one plane, or any equivalent one, and the search found none as low that spreads further."], "host_crystal": {"space_group": "P6_3mc", "a_b_c_Å": {"r²SCAN": [3.107, 3.107, 4.979], "HSE06": [3.105, 3.105, 4.968], "PBEsol": [3.113, 3.113, 4.982]}, "volume_per_atom_Å3": {"r²SCAN": 10.41, "HSE06": 10.37, "PBEsol": 10.45}, "bulk_modulus_GPa": {"r²SCAN": 210, "HSE06": 212, "PBEsol": 200}, "elastic_constants_in_r²SCAN_GPa": {"C11": 407, "C12": 137, "C13": 105, "C33": 383, "C44": 123, "C66": 135}, "band_gap_eV": {"r²SCAN": 4.91, "HSE06": 5.62, "PBEsol": 4.11}, "gap_under_pressure_meV_per_GPa": {"r²SCAN": 42.1, "HSE06": 43.7, "PBEsol": 41.2}}, "lowest_form": {"charge": -4, "net_spin_μB": 0, "structure_in_r²SCAN": {"point_group_within_0.1_Å": "m", "in_words": "One Ca has 4 N at 2.20 to 2.31 Å and 6 Al at 3.00 to 3.17 Å, and lies 0.46 Å from a site of Al, which in the perfect crystal has 4 neighbours at a mean 1.89 Å. A site of Al, which in the perfect crystal has 4 neighbours at a mean 1.89 Å, is empty, with 3 N at 2.01 to 2.10 Å and 1 N at 2.42 Å from its middle. The host's other largest moves are N by 0.68 Å, N by 0.52 Å, Al by 0.50 Å and Al by 0.39 Å.", "nearest_atoms_Å": ["Ca -0.67 0.39 -1.05", "N -1.07 0.62 1.11", "N 2.36 0.60 0.38", "N 0.66 -2.38 0.38", "N 0.97 -0.58 -2.15", "N -2.56 -0.48 -2.05", "N -0.88 2.46 -2.05", "N 0.66 -0.39 3.47", "Al -0.88 0.50 3.04", "Al -2.53 -0.41 1.16", "Al 2.31 0.47 -1.42", "Al -0.92 2.40 1.16", "Al 0.74 -2.25 -1.43", "Al 0.67 3.23 -1.44", "Al -2.45 -2.20 -1.44", "Al 0.63 -0.37 5.64"]}, "Bader_charges_and_volumes_in_r²SCAN": "Ca +1.45 e and 11.6 Å³; the perfect host's Al +2.50 e and 3.7 Å³; the perfect host's N -2.50 e and 17.1 Å³", "elastic_dipole_eV": {"r²SCAN": [43.3, 44.0, -6.4, 3.1, -5.3, 0.6], "HSE06": [44.2, 44.9, -5.5, 3.1, -5.4, 0.6], "PBEsol": [40.8, 41.5, -9.2, 2.8, -4.9, 0.6]}, "relaxation_volume_Å3": {"r²SCAN": 19.0, "HSE06": 19.5, "PBEsol": 17.6}, "relaxation_volume_with_the_Fermi_level_at_the_conduction_band_Å3": {"r²SCAN": -8.0, "HSE06": -8.5, "PBEsol": -8.8}}, "saddle": {"charge": -4, "net_spin_μB": 0, "structure_in_r²SCAN": {"point_group_within_0.1_Å": "1", "in_words": "One Ca has 4 N at 2.15 to 2.27 Å and 4 Al at 2.99 to 3.09 Å, and lies on a site of Al, which in the perfect crystal has 4 neighbours at a mean 1.89 Å. One Al lies between the sites, with 1 N at 1.75 Å and 1 N at 2.07 Å. A site of Al, which in the perfect crystal has 4 neighbours at a mean 1.89 Å, is empty, with 1 N at 1.82 Å and 3 N at 1.99 to 2.15 Å from its middle. A site of Al, which in the perfect crystal has 4 neighbours at a mean 1.89 Å, is empty, with 4 N at 1.90 to 2.08 Å from its middle. The host's other largest moves are N by 0.34 Å, N by 0.34 Å and N by 0.33 Å.", "nearest_atoms_Å": ["Ca -1.71 -0.41 1.70", "Al 0.45 0.32 -0.33", "N 1.60 -0.43 -1.41", "N 0.16 -1.27 1.10", "N -0.22 2.20 -1.24", "N 1.31 1.29 1.28", "N -1.77 -0.25 -1.18", "N 3.13 2.38 -1.30", "N -0.14 -3.34 -1.34", "N -3.53 -1.47 1.11", "N -1.74 1.72 1.14", "N -1.70 -0.40 3.97", "Al -1.85 1.53 -0.70", "Al -0.07 -3.00 1.65", "Al -3.25 -1.30 -0.71"]}, "Bader_charges_and_volumes_in_r²SCAN": "Ca +1.39 e and 10.9 Å³; Al +2.47 e and 4.2 Å³", "elastic_dipole_eV": {"r²SCAN": [47.4, 33.7, -5.7, 2.1, -1.0, -5.9], "HSE06": [48.1, 34.3, -4.6, 2.1, -0.9, -5.9], "PBEsol": [44.2, 31.6, -7.6, 1.9, -0.7, -5.6]}, "relaxation_volume_Å3": {"r²SCAN": 17.7, "HSE06": 18.1, "PBEsol": 16.5}, "relaxation_volume_with_the_Fermi_level_at_the_conduction_band_Å3": {"r²SCAN": -9.3, "HSE06": -9.9, "PBEsol": -9.9}}, "hop": {"largest_moves_between_its_ends": "Al by (-1.4, -2.7, 0.0) Å", "barrier_eV": {"r²SCAN": 2.64, "HSE06": 2.67, "PBEsol": 2.41}, "migration_dipole_eV": {"r²SCAN": [3.6, -10.1, 0.6, 2.1, -1.0, -5.9], "HSE06": [3.4, -10.4, 0.8, 2.1, -0.9, -5.9], "PBEsol": [3.0, -9.7, 1.5, 1.9, -0.7, -5.6]}, "migration_volume_Å3": {"r²SCAN": -1.4, "HSE06": -1.4, "PBEsol": -1.2}, "slopes_of_the_barrier": {"meV_per_%_of_biaxial_strain": {"(0 0 1)": {"r²SCAN": 68, "HSE06": 75, "PBEsol": 76}}, "meV_per_%_of_strain_under_uniaxial_stress": {"[1 0 0]": {"r²SCAN": -64, "HSE06": -63, "PBEsol": -55}, "[1 1 0]": {"r²SCAN": 134, "HSE06": 138, "PBEsol": 130}, "[0 1 0]": {"r²SCAN": 2, "HSE06": 5, "PBEsol": 5}}}, "classical_rates_with_an_assumed_prefactor_of_1e13_per_s": {"at_400_°C": {"log10_of_hops_per_s": {"r²SCAN": -6.8, "HSE06": -7.0, "PBEsol": -5.0}, "factor_at_1_GPa_of_pressure": {"r²SCAN": 1.2, "HSE06": 1.2, "PBEsol": 1.1}, "range_of_the_methods_in_decades": 2.0}, "at_1000_°C": {"log10_of_hops_per_s": {"r²SCAN": 2.5, "HSE06": 2.4, "PBEsol": 3.5}, "factor_at_1_GPa_of_pressure": {"r²SCAN": 1.1, "HSE06": 1.1, "PBEsol": 1.1}, "range_of_the_methods_in_decades": 1.0}}}, "agreement_of_the_methods": "Each of the defect's volumes and slopes has 3 methods. Of the 8 that aren't close to zero, they agree on every sign, and their range is a median 9% of the largest size.", "series_in_r²SCAN": {"hydrostatic_pressure": {"volume_change_%": [-1.5, 0.0, 1.5], "pressure_GPa": [3.24, 0.0, -3.05], "lowest_form": {"mean_distance_from_Ca_to_its_4_nearest_N_Å": [2.247, 2.256, 2.264], "mean_distance_from_an_empty_site_of_Al_to_its_neighbours_Å": [2.126, 2.149, 2.173]}, "saddle": {"mean_distance_from_Ca_to_its_4_nearest_N_Å": [2.191, 2.201, 2.211], "mean_distance_from_an_empty_site_of_Al_to_its_neighbours_less_any_that_has_left_its_site_Å": [1.977, 1.995, 2.014]}, "barrier_eV": [2.621, 2.644, 2.674]}, "biaxial_strain_on_(0 0 1)": {"strain_%": [-2.0, -1.0, 0.0, 1.0, 2.0], "stress_GPa": [-10.58, -5.08, 0.0, 4.68, 8.97], "volume_change_per_unit_strain": 1.45, "lowest_form": {"mean_distance_from_Ca_to_its_4_nearest_N_Å": [2.247, 2.25, 2.256, 2.263, 2.272], "mean_distance_from_an_empty_site_of_Al_to_its_neighbours_Å": [2.099, 2.124, 2.149, 2.176, 2.203]}, "saddle": {"mean_distance_from_Ca_to_its_4_nearest_N_Å": [2.178, 2.189, 2.201, 2.213, 2.226], "mean_distance_from_an_empty_site_of_Al_to_its_neighbours_less_any_that_has_left_its_site_Å": [1.96, 1.977, 1.995, 2.016, 2.039]}, "barrier_eV": [2.543, 2.584, 2.644, 2.717, 2.795]}, "uniaxial_stress_along_[1 0 0]_unless_another_is_named": {"strain_%": [-1.0, 0.0, 1.0], "stress_GPa": [-3.56, 0.0, 3.39], "volume_change_per_unit_strain": 0.52, "lowest_form": {"direction": ["[1 0 0]", null, "[1 1 0]"], "mean_distance_from_Ca_to_its_4_nearest_N_Å": [2.254, 2.256, 2.258], "mean_distance_from_an_empty_site_of_Al_to_its_neighbours_Å": [2.141, 2.149, 2.16]}, "saddle": {"direction": ["[1 1 0]", null, "[1 0 0]"], "mean_distance_from_Ca_to_its_4_nearest_N_Å": [2.198, 2.201, 2.206], "mean_distance_from_an_empty_site_of_Al_to_its_neighbours_less_any_that_has_left_its_site_Å": [1.988, 1.995, 2.002]}, "barrier_eV": [2.52, 2.644, 2.588]}}, "run_times": ["r²SCAN relaxation and search for lower states of the perfect supercell, in the DFT code (160 atoms): 79 s on 8 vCPUs (AMD EPYC).", "r²SCAN relaxation and search for lower states, in the DFT code (159 atoms): 224 s on 8 vCPUs (Intel Xeon).", "r²SCAN relaxations and searches for lower states under strain of the perfect supercell, in the DFT code, 4 runs (160 atoms): 119 to 241 s each on 8 vCPUs (AMD EPYC).", "r²SCAN relaxations and searches for lower states under strain, in the DFT code (159 atoms): 667 s on 8 vCPUs (AMD EPYC).", "r²SCAN saddle search and search for lower states, in the DFT code (159 atoms): 454 s on 8 vCPUs (AMD EPYC).", "r²SCAN saddle searches and searches for lower states under strain, in the DFT code (159 atoms): 1,176 s on 8 vCPUs (AMD EPYC).", "HSE06 relaxation and search for lower states of the perfect supercell, in the DFT code (160 atoms): 27 s on one H200.", "HSE06 relaxation and search for lower states, in the DFT code (159 atoms): 1,568 s on 8 vCPUs (Intel Xeon).", "HSE06 saddle search and search for lower states, in the DFT code (159 atoms): 608 s on 8 vCPUs (AMD EPYC).", "PBEsol relaxation and search for lower states of the perfect supercell, in the DFT code (160 atoms): 36 s on 8 vCPUs (AMD EPYC).", "PBEsol relaxation and search for lower states, in the DFT code (159 atoms): 160 s on 8 vCPUs (Intel Xeon).", "PBEsol saddle search and search for lower states, in the DFT code (159 atoms): 78 s on 8 vCPUs (AMD EPYC)."]}